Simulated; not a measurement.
{"conductor": "ScAl (CsCl type)", "space_group": "Pm-3m (221)", "shape": "a free-standing (110) film", "atoms_in_the_bare_cut's_repeat": "Al2Sc2", "nominal_thickness_nm_at_r²SCAN's_lattice": 0.48, "series": ["The (110) films of ScAl (CsCl type)"], "about": "The ballistic conductance counts the channels that are open along the current, with the atoms at rest. It's the most that this perfect periodic structure could pass, with ideal contacts, and isn't a resistivity: a real line conducts far less once it's longer than a mean free path, and roughness can scatter its surface's states most.", "method": "Plane-wave PAW DFT in VASP, in r²SCAN, PBEsol and RPBE, at 450 eV, with the datasets Al and Sc_sv, about 15 Å of vacuum and no dipole correction. The structure is r²SCAN's, and in PBEsol and RPBE it's scaled evenly to that method's own bulk volume, without being relaxed again. The self-consistent run, which gives the work function, has a Gaussian smearing of 0.06 eV, and k-points that span 60 Å or more. In its fixed potential we took the bands and their slopes at 416 k-points in r²SCAN, on a mesh that is 2 times as fine near the Fermi level. Our own script then continued each level linearly across its cell of that mesh, found the chemical potential at 300 K, and averaged the number of open channels over the electrons' energies. The bulk's values are calculated likewise, along the same direction. The nominal thickness is that of a layer that holds the conductor's atoms at the bulk's mean volume for an atom. The excess energy is at 0 K, over as much of the bulk crystal as its atoms make. 1 fΩ m² is 10⁻¹⁵ Ω m², and one quantum is 77.5 µS.", "structure_found_by": "It's a flat cut through the crystal. It keeps r²SCAN's bulk lattice along its plane, in the shortest repeat. PBEsol relaxed all its atoms, both as cut and from a shaken start with no symmetry. The shaken one ended no lower, to within 4 meV, so r²SCAN then relaxed the other. Longer repeats and other packings weren't searched, so it needn't be the lowest form, and a real film might reconstruct or break up. r²SCAN's relaxation has 0.1 eV of smearing, and k-points that span 40 Å or more. With those it also tried a start with parallel moments and one with mixed signs. No moment of 0.1 μB stayed that lowers the cell by 3 meV, so the final runs start with no spin.", "tests": "Our sums gave free electrons' exact conductance within 1% in one, two and three dimensions, but they can miscount at a node or a small gap, usually upwards, unless the mesh there is very fine. Several metals' bulk conductances are within about 1% of those that a second code, our DFT code, gave by another method, and CoSi's and CuAl2's within 3%. A finer mesh moved most tested bulks' by at most about 1%. In seven films, of Cu, Ru, Mo, NiAl, MoP, CoSi and NbAs, a cutoff of 600 eV, 5 Å more vacuum, denser k-points or a finer mesh for the bands moved r²SCAN's conductance by at most 1.1%, its excess energy by 0.4% and its work function by 0.03 eV (0.7%). ", "lab_check": "The conductance hasn't been checked against measurements. The work functions missed our check, on 24 clean faces of ten elements, in films of 1.5 nm or more, against Derry, Kern and Worth's recommended values (as arXiv:1902.07811 quotes them). On average r²SCAN's were 0.28 eV (5.9%) off, PBEsol's 0.20 eV (4.2%) and RPBE's 0.41 eV (8.7%), mostly too low, where our mark was 5%. Their changes between faces were 38 to 43% off, against a mark of 35%, though about 89% had the right sign.", "results": {"r²SCAN": {"ballistic_conductance_along": {"[001]": {"in_quanta_of_2e2_over_h_per_nm_of_width": 3.67, "per_area_of_the_cross_section_per_fOhm_m2": 0.596, "the_bulk's_per_fOhm_m2": 0.379, "over_the_bulk's": 1.57, "quanta_with_the_chemical_potential_shifted_by_eV": {"-0.2": 2.78, "-0.1": 3.21, "+0.1": 4.13, "+0.2": 3.89}, "conductivity_over_the_bulk's_if_all_states_had_one_lifetime": 1.48}, "[1-10]": {"in_quanta_of_2e2_over_h_per_nm_of_width": 4.73, "per_area_of_the_cross_section_per_fOhm_m2": 0.767, "the_bulk's_per_fOhm_m2": 0.387, "over_the_bulk's": 1.98, "quanta_with_the_chemical_potential_shifted_by_eV": {"-0.2": 3.67, "-0.1": 4.25, "+0.1": 4.57, "+0.2": 3.8}, "conductivity_over_the_bulk's_if_all_states_had_one_lifetime": 1.77}}, "density_of_states_at_the_chemical_potential_per_eV_and_atom_of_the_conductor": 0.797, "the_bulk's_density_of_states": 0.358, "work_function_eV": 3.33, "excess_energy_eV_per_atom": 0.665, "excess_energy_per_nominal_surface_J_m2": 1.32}, "PBEsol": {"lengths_scaled_by": 0.992, "ballistic_conductance_along": {"[001]": {"in_quanta_of_2e2_over_h_per_nm_of_width": 3.75, "per_area_of_the_cross_section_per_fOhm_m2": 0.614, "the_bulk's_per_fOhm_m2": 0.372, "over_the_bulk's": 1.65, "quanta_with_the_chemical_potential_shifted_by_eV": {"-0.2": 3.1, "-0.1": 3.31, "+0.1": 4.04, "+0.2": 3.87}, "conductivity_over_the_bulk's_if_all_states_had_one_lifetime": 1.59}, "[1-10]": {"in_quanta_of_2e2_over_h_per_nm_of_width": 4.51, "per_area_of_the_cross_section_per_fOhm_m2": 0.739, "the_bulk's_per_fOhm_m2": 0.381, "over_the_bulk's": 1.94, "quanta_with_the_chemical_potential_shifted_by_eV": {"-0.2": 3.63, "-0.1": 4.17, "+0.1": 4.12, "+0.2": 3.56}, "conductivity_over_the_bulk's_if_all_states_had_one_lifetime": 1.68}}, "density_of_states_at_the_chemical_potential_per_eV_and_atom_of_the_conductor": 0.828, "the_bulk's_density_of_states": 0.38, "work_function_eV": 3.4, "excess_energy_eV_per_atom": 0.693, "excess_energy_per_nominal_surface_J_m2": 1.4}, "RPBE": {"lengths_scaled_by": 1.011, "ballistic_conductance_along": {"[001]": {"in_quanta_of_2e2_over_h_per_nm_of_width": 3.73, "per_area_of_the_cross_section_per_fOhm_m2": 0.599, "the_bulk's_per_fOhm_m2": 0.379, "over_the_bulk's": 1.58, "quanta_with_the_chemical_potential_shifted_by_eV": {"-0.2": 3.13, "-0.1": 3.31, "+0.1": 4.11, "+0.2": 3.81}, "conductivity_over_the_bulk's_if_all_states_had_one_lifetime": 1.5}, "[1-10]": {"in_quanta_of_2e2_over_h_per_nm_of_width": 4.66, "per_area_of_the_cross_section_per_fOhm_m2": 0.749, "the_bulk's_per_fOhm_m2": 0.388, "over_the_bulk's": 1.93, "quanta_with_the_chemical_potential_shifted_by_eV": {"-0.2": 3.7, "-0.1": 4.17, "+0.1": 4.44, "+0.2": 3.62}, "conductivity_over_the_bulk's_if_all_states_had_one_lifetime": 1.68}}, "density_of_states_at_the_chemical_potential_per_eV_and_atom_of_the_conductor": 0.882, "the_bulk's_density_of_states": 0.407, "work_function_eV": 3.21, "excess_energy_eV_per_atom": 0.583, "excess_energy_per_nominal_surface_J_m2": 1.14}}, "agreement_on_the_conductance_per_area": {"[001]": {"range_across_methods_as_percent_of_their_mean": 3, "it_is": "above the bulk's in every method"}, "[1-10]": {"range_across_methods_as_percent_of_their_mean": 4, "it_is": "above the bulk's in every method"}}, "inside_the_film": {"about": "In r²SCAN. The shares of the conductance along [001] weigh each state by its projections on the atoms' spheres, which favour d orbitals.", "layers": 2, "spacings_of_the_top_layers_in_the_bulk_and_here_A": [[2.385, 2.417]], "percent_of_the_conductance_by_layer_from_the_top": [["AlSc", 50.0], ["AlSc", 50.0]]}, "structure_in_r²SCAN": {"repeat_A": [[3.3735, 0.0, 0.0], [0.0, 4.7708, 0.0]], "currents'_directions": {"[001]": [1.0, 0.0, 0.0], "[1-10]": [0.0, 1.0, 0.0]}, "atoms_A": [["Al", 3.373, 0.0, 7.774], ["Sc", 1.687, 2.385, 7.21], ["Al", 3.373, 2.385, 9.626], ["Sc", 1.687, 0.0, 10.19]]}, "run_times": ["r²SCAN relaxation of a bulk crystal, in VASP, 2 runs (2 atoms): 13 to 19 s each on 16 vCPUs (AMD EPYC, Intel Xeon).", "r²SCAN bands of a bulk crystal, in VASP (2 atoms): 175 s on 16 vCPUs (Intel Xeon).", "PBEsol relaxation of a bulk crystal, in VASP, 2 runs (2 atoms): 6 to 12 s each on 16 vCPUs (AMD EPYC, Intel Xeon).", "PBEsol bands of a bulk crystal, in VASP (2 atoms): 83 s on 16 vCPUs (AMD EPYC).", "RPBE relaxation of a bulk crystal, in VASP, 2 runs (2 atoms): 6 to 14 s each on 16 vCPUs (AMD EPYC, Intel Xeon).", "RPBE bands of a bulk crystal, in VASP (2 atoms): 83 s on 16 vCPUs (Intel Xeon).", "PBEsol relaxation of a film, in VASP, 2 runs (4 atoms): 62 to 130 s each on 16 vCPUs (AMD EPYC, Intel Xeon).", "r²SCAN relaxation of a film, in VASP (4 atoms): 172 s on 16 vCPUs (AMD EPYC).", "r²SCAN single point of a film, in VASP, 2 runs (4 atoms): 168 to 230 s each on 16 vCPUs (AMD EPYC, Intel Xeon).", "r²SCAN bands of a film, in VASP (4 atoms): 747 s on 16 vCPUs (Intel Xeon).", "r²SCAN single point of a bulk crystal, in VASP (2 atoms): 79 s on 16 vCPUs (Intel Xeon).", "PBEsol bands of a film, in VASP (4 atoms): 305 s on 16 vCPUs (AMD EPYC).", "PBEsol single point of a bulk crystal, in VASP (2 atoms): 34 s on 16 vCPUs (AMD EPYC).", "RPBE bands of a film, in VASP (4 atoms): 331 s on 16 vCPUs (AMD EPYC).", "RPBE single point of a bulk crystal, in VASP (2 atoms): 24 s on 16 vCPUs (AMD EPYC)."]}